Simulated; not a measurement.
{"formula": "Ba2LaCu4O8", "space_group": "Cmmm", "property": "orbital make-up of the electronic states", "method": {"name": "r²SCAN, with Löwdin's projections of the states", "program": "our DFT code", "known_error": "In our tests on 61 crystals, our DFT code and VASP agreed within 0.05 eV on a centre and 1 point on a share nine times in ten, but another choice of orbitals often changes a share by 10 to 60% of itself, and typically moves a centre by 0.1 eV, or by 0.3 for an early metal's d and 0.7 for a metal's p."}, "notes": ["Our DFT code projects the states on free atoms' orbitals, made orthogonal by Löwdin's method, and our own script averages over energy, so counts and shares are approximate.", "A shell's centre is the mean energy of the middle 80% of its filled states, over all its element's atoms, and its marks are the means around their 10% and 90% points. Its count includes its share of the bonds, so a formally empty shell has one too.", "What a shell has below the lowest energy that is counted, as in the 2s bands of N, O and F, is left out, so its count can be short.", "Energies are from the Fermi level, and states are counted down to −12 eV, or −17 for Ba 5p. A shell may have gaps between its marks, so its centre is a mean and needn't be a level. Weight in a distant band can pull a mark far out, and the centre too.", "Densities of states are of both spins, and are converged to about 5%, except beside narrow peaks and in dips. Those at the Fermi level are averaged over about 0.1 eV, so beside a steep edge they take in its tail.", "The rest of the states lies in shells that aren't named, such as most elements' outer s, or in no orbital, as between the atoms. Most metals' empty p shells aren't projected on, so their neighbours' counts and shares take in part of that weight.", "The empty d shell of Ba is projected on for the shares, and not for the counts.", "The d shells of Ba and La are wide enough to take in part of the neighbours' states, so their weight in the filled states and at the Fermi level can be too high.", "The f shell of La is empty in the free atom, so its count is mixed in from other states, and its weight in the filled states and at the Fermi level depends much on the projection.", "These states are calculated without spin–orbit coupling, which would split Ba 5p.", "The remaining notes are on the crystal's structure and ground state.", "Without a U, r²SCAN can turn an insulating oxide or halide with moments into a metal.", "r²SCAN can give a metal moments that are too large, or that the real one lacks, and can choose the wrong order."], "values": {"filled_shells": {"Ba 5p": {"electrons_per_atom": 5.9, "centre_eV": -11.29, "lower_mark_eV": -11.6, "upper_mark_eV": -10.1}, "La 5d": {"electrons_per_atom": 1.2, "centre_eV": -3.37, "lower_mark_eV": -5.6, "upper_mark_eV": -1.5}, "La 4f": {"electrons_per_atom": 0.3, "centre_eV": -2.12, "lower_mark_eV": -4.6, "upper_mark_eV": -0.9}, "Cu 3d": {"electrons_per_atom": 9.2, "centre_eV": -2.81, "lower_mark_eV": -5.0, "upper_mark_eV": -1.0}, "O 2p": {"electrons_per_atom": 5.1, "centre_eV": -2.97, "lower_mark_eV": -5.6, "upper_mark_eV": -0.9}}, "states_at_the_fermi_level_per_eV_per_atom": 0.14, "mean_states_per_eV_per_atom_in_ranges_from_the_fermi_level": {"−1.5 to 0 eV": 0.88, "−0.3 to 0 eV": 0.21, "0 to 0.3 eV": 0.11, "0 to 1.5 eV": 0.18}, "shares_at_the_fermi_level_percent": {"O 2p": 45, "Cu 3d": 44, "Ba 5d": 1, "the rest": 9}, "states_at_the_fermi_level_per_eV_per_atom_of_its_element": {"Ba 5d": 0.011, "La 5d": 0.005, "La 4f": 0.005, "Cu 3d": 0.23, "O 2p": 0.12}}, "structure": {"cell": {"a": 3.891, "b": 27.331, "c": 3.931}, "sites": [["Ba", "4i", 0, 0.1371, 0], ["La", "2a", 0, 0, 0], ["Cu", "4j", 0, 0.2866, 0.5], ["Cu", "4j", 0, 0.4339, 0.5], ["O", "4i", 0, 0.4416, 0], ["O", "4j", 0, 0.0574, 0.5], ["O", "4j", 0, 0.2183, 0.5], ["O", "4j", 0, 0.3529, 0.5]], "relaxed_in": "r²SCAN", "starting_structure": "a calculated one, made by putting other elements into a structure from the Materials Project or the Crystallography Open Database and relaxing it with the learned potential PET-OMat"}, "ground_state": {"method": "r²SCAN", "program": "our DFT code", "energy_above_hull_meV_per_atom": 0, "magnetic_order": "antiferromagnetic"}, "notes_on_the_results": {"notes": ["Within 1.5 eV of the Fermi level the density of states, per eV and atom and averaged over about 0.1 eV, is highest (1.57) at the lower end of that range. Within 1.5 eV of the Fermi level it is lowest (0.11) at +0.15 eV."]}, "run_times": {"this_property": ["Our DFT code, r²SCAN single point with density of states, 2 runs (30 atoms, 147 k-points, 720-point k-mesh for the density of states, spin-polarised): 6.9 min each on 16 vCPUs (AMD EPYC).", "Of these, the runs added for the analysis of the shells (methods run: r²SCAN) used 1.8 vCPU-hours.", "Of these, the runs added for the analysis of the Fermi level (methods run: r²SCAN) used 1.8 vCPU-hours.", "A calculation may also rest on runs that weren't added for it."]}}